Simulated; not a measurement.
{"formula": "PtCuAuZn", "space_group": "Pmmm", "property": "optical response and colour of a metal", "method": {"name": "r²SCAN", "program": "dft", "known_error": "In our tests on 21 metals, its reflectance near 633 nm missed the measured one by 4 percentage points in the median, but by 19 to 28 in copper, TiN and AuAl₂, and in an earlier test by 38 in VN."}, "notes": ["The spectrum is that of independent particles, without local fields or spin–orbit coupling. The free electrons' damping isn't calculated, but taken as 0.1 eV. The transitions between bands are smeared by 0.1 eV, and their lifetimes, which would smooth peaks and dips, are left out.", "A reflectance is a flat surface's at normal incidence, and the colour is that of its mirror reflection in daylight. They and ε are means over polarisations. The film is free-standing and has that mean ε, and the sunlight is AM1.5G. The sphere is far smaller than the wavelength, and a value for a range is a mean over photon energy.", "r²SCAN puts the filled d bands of Cu and Au too high, so any transitions from them begin too low, in a true metal by some tenths of an eV.", "The lowest plasmon is taken as the first energy at which ε₁ rises through zero with an ε₂ under 2, or under 5 if that zero is sharp."], "values": {"unscreened_plasma_energy_of_free_electrons_eV": 6.08, "least_unscreened_plasma_energy_over_polarisations_eV": 4.44, "polarisation_of_plasmon_and_onset": "along a", "lowest_plasmon_eV": null, "interband_onset_eV": null, "reflectance_percent": {"450 nm": 56, "550 nm": 61, "633 nm": 63, "650 nm": 64}, "permittivity_at_633_nm": {"ε1": -7.5, "ε2": 19}, "interband_ε2": {"0.5 eV": 20, "0.75 eV": 24, "1 eV": 33, "1.25 eV": 34, "1.5 eV": 29, "2 eV": 18, "3 eV": 10, "5 eV": 5.8}, "plasmonic_quality_−ε1/ε2_at_633_nm": 0.41, "colour_CIELAB": {"L*": 82, "a*": -1, "b*": 5, "C*": 5}, "sunlight_absorbed_by_an_opaque_piece_percent": 34, "daylight_through_a_10_nm_film_percent": 24, "width_of_hyperbolic_range_eV": 0.0, "absorption_of_a_small_sphere_in_water_um2_per_um3": {"400 to 700 nm": 19, "700 to 1350 nm": 4.1}, "mean_interband_ε2_from_800_to_2500_nm": 29}, "structure": {"cell": {"a": 3.643, "b": 3.916, "c": 4.018}, "sites": [["Pt", "1a", 0, 0, 0], ["Cu", "1d", 0.5, 0, 0.5], ["Au", "1g", 0, 0.5, 0.5], ["Zn", "1f", 0.5, 0.5, 0]], "relaxed_in": "r²SCAN", "starting_structure": "a calculated one from the Open Quantum Materials Database"}, "ground_state": {"method": "r²SCAN", "program": "dft", "energy_above_hull_meV_per_atom": 21, "magnetic_order": "none"}, "notes_on_the_results": {"notes": ["The free electrons' plasma energy is 6.08 eV (6.9 along a, 6.6 along b and 4.4 along c). The plasmon is given for light polarised along a, where the crystal conducts best. That polarisation's ε₁ first rises through zero at 5.31 eV, but with an ε₂ of 5.0 that is too damped to count as a plasmon. That polarisation has no plasmon up to 24 eV.", "Up to 8 eV, the mean ε₂ of the transitions between bands has a local peak of 34 at 1.2 eV. For light polarised along a, the ε₂ of the transitions between bands is already over 1 at 0.3 eV, the lowest energy that is looked at, so no onset is given.", "At 633 nm, by axis, ε is −14 + 13i along a, −4.4 + 18i along b and −4.6 + 25i along c. Depending on the polarisation, it reflects 72% along a, 57% along b and 61% along c, a contrast of 15 points.", "The absorption of a small sphere of it in water has no strong, clear peak between 0.5 and 5 eV, but rises to 79 μm² per μm³ by 5 eV. The sphere's plasmon needs ε₁ near −3.5 and a small ε₂.", "From 5.31 eV to 6.79 eV, ε₁ is negative for one polarisation and positive for another, and that is the widest of several such stretches. But to count as hyperbolic it has to be larger in size than ε₂ in both, and no such range is 0.05 eV wide. Within that stretch it comes nearest at 5.72 eV, where ε is 0.41 + 5.3i along a, −0.54 + 5.4i along b and 0.23 + 5.5i along c."]}, "run_times": {"this_property": ["r²SCAN single point with independent-particle optics (4 atoms, 1,008 k-points, 504-point k-mesh for the optics, 60 bands, k·p interpolation between the k-points): 40 s on 4 vCPUs (AMD EPYC)."]}}